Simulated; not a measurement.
{"formula": "Ba2V3F12", "space_group": "P-1", "property": "infrared spectrum", "method": {"name": "PBEsol+U (U = 2.4 eV on V), from the harmonic vibrations at Γ and the Born charges", "program": "dft", "known_error": "In our tests of r²SCAN on 200 measured infrared and Raman lines of 41 crystals, half of the frequencies were within 1.6% and nine in ten within 7%, soft ones worst, but no intensity was compared with a measurement; none of those tests was on a magnet or was in PBEsol+U."}, "notes": ["By symmetry, the optical modes are 24Ag, seen in Raman spectra alone; and 24Au, seen in infrared spectra alone.", "Only a few kinds of bond are examined in naming a mode's motion, so it may also stretch others.", "The lines are at their harmonic, transverse frequencies. Stability away from Γ wasn't calculated. Intensities are areas, averaged over directions and for a mole of the formula as it's written. A relative one has the largest as 100, and is null where symmetry forbids the line. Only the main shares of the kinetic energy are given.", "The remaining notes are on the crystal's structure and ground state.", "In our tests on five chlorides and bromides, the gap in r²SCAN with a U was up to 1.5 eV too narrow. We have tested no fluoride, whose gap may be several eV too narrow.", "r²SCAN+U can choose the wrong magnetic order, or give one to a crystal that really has none."], "caution": "Some of these results are doubtful; see the notes after them.", "structure": {"cell": {"a": 5.351, "b": 6.964, "c": 7.545, "alpha": 63.71, "beta": 69.87, "gamma": 73.81}, "sites": [["Ba", "2i", 0.2088, 0.2938, 0.2597], ["V", "1a", 0, 0, 0], ["V", "2i", 0.441, 0.7218, 0.3348], ["F", "2i", 0.0252, 0.7162, 0.012], ["F", "2i", 0.0943, 0.8849, 0.2576], ["F", "2i", 0.2502, 0.4643, 0.5417], ["F", "2i", 0.3051, 0.8495, 0.5419], ["F", "2i", 0.3869, 0.0118, 0.8483], ["F", "2i", 0.4774, 0.4125, 0.862]], "relaxed_in": "r²SCAN+U (U = 1 eV on V)", "starting_structure": "a guess, made by putting other elements into another crystal's structure, and relaxing or resizing it with learned potentials"}, "values": {"infrared_active_lines": 24, "strongest_line_cm-1": null}, "ground_state": {"method": "r²SCAN+U", "program": "dft", "energy_above_hull_meV_per_atom": 10, "magnetic_order": "ferromagnetic", "kind_of_order_is_decided_in_this_method": false}, "notes_on_the_results": {"notes": ["In r²SCAN+U the gap is under 0.3 eV, so the crystal was relaxed again in PBEsol+U, with a U of 2.4 eV on V. These results are for that crystal, and the structure that is given is the one from which it began. The new cell is 0.4% smaller, and its gap on the k-mesh is 0.13 eV. In PBEsol+U the least direct gap is only 0.13 eV, under our limit of 0.3 eV, below which the response to a field may not be converged. So the spectrum's numbers are only as calculated, and none but the number of lines counts as a value.", "The second strongest line, at 498 cm⁻¹, is 85% as strong as the strongest, so a small error could make them change places.", "The Born charges, as means over directions and each element's atoms, are 2.86 for Ba, 2.82 for V and −1.18 for F. A line's dipole needn't follow from the mean Born charges, since their principal values run from 1.34 to 6.16 for V and from −3.49 to 1.50 for F.", "The highest longitudinal wave lies at 588 cm⁻¹.", "The remaining notes are on the crystal's structure and ground state.", "The magnetic order is undecided, since the lowest states are too close to rank with confidence."]}, "run_times": {"this_property": ["PBEsol+U single point, 4 runs (17 atoms, spin-polarised): from 14 s (36 k-points, light settings) to 37 s (45 k-points) on 4 vCPUs (Intel Xeon), summing to 88 s.", "PBEsol+U single point, 2 runs (17 atoms, spin-polarised): 26 s (175 k-points) and 34 s (256 k-points) on 16 vCPUs (Intel Xeon).", "PBEsol+U search for the lowest filling of the orbitals, 2 runs (17 atoms, 12 k-points, spin-polarised, light settings): 13 to 77 s each on 4 vCPUs (Intel Xeon).", "PBEsol+U relaxation (17 atoms, 96 k-points, spin-polarised, 7 steps): 35 s on 16 vCPUs (Intel Xeon).", "PBEsol+U single point with band energies, 2 runs (17 atoms, 175 k-points, spin-polarised): 29 s (bands at 55 k-points) and 37 s (bands at 297 k-points) on 16 vCPUs (Intel Xeon).", "PBEsol+U DFPT Γ-point phonons, permittivity and Born charges with their ground state (17 atoms, 175 k-points, 640-point k-mesh for the field's response in a reduced basis, spin-polarised): 78 min on 32 vCPUs (Intel Xeon).", "Together these used 43 vCPU-hours."]}}